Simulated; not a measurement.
{"formula": "Zr10RhSb5", "space_group": "I422", "property": "Bader charges", "method": {"name": "r²SCAN, with Bader's analysis of the density", "program": "our DFT code", "known_error": "In our tests on over 100 crystals, our DFT code's and VASP's mean charges of an element differed by 0.01 e in the median, and by about 0.3 e at most, in perchlorates, where our DFT code's match a calculation with all the electrons."}, "notes": ["Sites are numbered by element in the order of the structure's list, and are given only where an element's atoms differ by 0.05 e or more.", "A Bader charge is not an oxidation state: in a salt it's usually smaller, and in an alloy it also counts how the atoms share the space.", "Our own script averages the atoms' charges, and gives any maximum of the density on a bond between two like atoms of a non-metal or metalloid to those atoms.", "Electrons between the atoms, as in an electride, count as an atom's unless the density has a maximum there.", "The values leave out spin–orbit coupling."], "structure": {"cell": {"a": 11.167, "c": 5.575}, "sites": [["Zr", "4c", 0, 0.5, 0], ["Zr", "16k", 0.077, 0.2166, 0.7545], ["Rh", "2a", 0, 0, 0], ["Sb", "2b", 0, 0, 0.5], ["Sb", "8j", 0.3369, 0.8369, 0.25]], "relaxed_in": "r²SCAN", "starting_structure": "a calculated one, made by putting other elements into a structure from the Materials Project or the Crystallography Open Database and relaxing it with the learned potential PET-OMat"}, "values": {"mean_charges_e": {"Zr": 1.03, "Rh": -1.98, "Sb": -1.67}, "charges_of_unlike_sites_e": {"Zr1": 0.79, "Zr2": 1.09, "Sb1": -1.43, "Sb2": -1.73}, "mean_basin_volumes_Å3": {"Zr": 17.5, "Rh": 24.5, "Sb": 29.6}}, "ground_state": {"method": "r²SCAN", "program": "our DFT code", "energy_above_hull_meV_per_atom": 11, "magnetic_order": "none"}, "run_times": {"this_property": ["Our DFT code, r²SCAN single point with Bader charges (16 atoms, 320 k-points): 33 s on 16 vCPUs (Intel Xeon)."]}}